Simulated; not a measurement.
{"material": "amorphous SiO₂/largely crystalline HfO₂ with an oxide layer of 50% In and 50% Ti", "family": "dipole layers between amorphous silica and largely crystalline hafnia", "design": {"dopant": "In", "codopant": "Ti", "share": 50}, "added_cations_1e14_per_cm2": {"In": 3.63, "Ti": 3.63}, "method": "Learned potentials made this structure. NEP89 quenched the two films, and PET-MAD relaxed them, and then, with every mass set to 25 u, melted the middle of the stack at 5000 K, held it at 3200 K for 4.5 ps, cooled it to 1400 K in 9 ps and then to 100 K, and relaxed it. r²SCAN at 500 eV (PAW, Γ point, dipole correction) then relaxed it for up to 12 steps, towards 0.12 eV/Å. Atoms tagged 0 stayed where the potentials put them, and those tagged 2 moved as one body. The undoped stacks' and crystalline oxides' values were calculated beforehand in the DFT code, with the same PAW files. A threshold shift is the vacuum step of a blank, which is the same stack with a layer of HfO₂, less this stack's.", "check_against_measurements": "This method missed its check: for six elements, differences between mean shifts were 0.32 V off, where 0.25 was allowed and predicting no change gives 0.44. That supports a large change's direction, and not its size. The other quantities are unchecked. No measured shift was compared for In. Measured with Ti alone, in other stacks: about +0.25 V for 1 nm of its oxide (Maeng et al., Applied Physics Letters 96, 082905, 2010).", "limits": "There is no silicon channel, gate metal or fixed charge, and the layer was put at the interface by hand. The potentials have no explicit long-range electrostatics. PET-MAD's energies favour large dipoles more than r²SCAN's do, so it probably exaggerates differences between layers. The slab's free faces can set its gap. The melt's height is fixed by an assumed volume for each oxide, which the added thickness mostly repeats.", "note": "This is one small glass. Its step scatters from glass to glass by 0.6 to 1.2 V, depending on the layer, so only the mean of many is a prediction. A state's shares are as the DFT code divides it among the atoms, and another division would give other shares.", "zero_of_the_shifts": "The blank only adds HfO₂ to HfO₂, which should shift nothing, yet its vacuum step lies 0.26 ± 0.05 V from that of the stack with no layer, for an unknown cause. So the zero of these shifts is unsure by about that much, and those from the blank were mostly more negative than the measured ones. This layer's mean shift is negative from the blank and positive from the stack with no layer, so the calculation doesn't show which way it moves a threshold.", "threshold_shift_of_all_cells_V": {"mean": -0.048, "standard_error": 0.059, "cells": 126, "mean_from_the_stack_with_no_layer": 0.223}, "r2SCAN": {"vacuum_step_hafnia_less_silica_eV": -0.819, "slab_gap_eV": 3.009, "highest_filled_state_shares": {"O": 0.95, "Si": 0.0, "Hf": 0.05, "Ti": 0.0, "In": 0.0}, "lowest_empty_state_shares": {"O": 0.44, "Si": 0.02, "Hf": 0.02, "Ti": 0.19, "In": 0.33}, "threshold_shift_V": -0.789, "largest_force_left_eV_per_angstrom": 0.418, "dopants": {"In": {"effective_coordination_number": 4.12, "oxygen_bond_angstrom": 2.082, "share_of_its_oxygens_on_Si": 0.36, "share_of_its_oxygens_on_Hf": 0.43}, "Ti": {"effective_coordination_number": 4.37, "oxygen_bond_angstrom": 1.868, "share_of_its_oxygens_on_Si": 0.31, "share_of_its_oxygens_on_Hf": 0.5}}, "Si_O_Si_bridges": 44, "oxygens_on_one_Si": 8, "O_O_bonds": 0}, "structure_from_the_learned_potentials": {"cell_angstrom": [10.5, 10.5, 29.0], "elements": "O O O Si O Si O Si O O O Si Si O Si O Si O O Si O O O Si Si O O O Si Si O Si O Si O Si O Si O Si O O Si O Si O O O O Si O O O O O O O O O O Si O Si O Si O O O O O Si O Hf Hf O Hf O O O O O O Hf O Hf Hf O Hf O Hf O O O O O Hf Hf Hf O O Hf O Hf O O O O Hf Hf O O O Hf O O O Hf O O Hf O O O Hf O O O O O O Hf O Hf O O O Hf O O Hf O O Hf O O O O O Ti O O O O O O Ti In In O O O O In In Ti Ti", "tags": "1110100110100011111010010000001110010101011001001011010100111100100011102221121221221211112211121112121211212121221211222122212121112122121212211111111111111111111111", "positions_angstrom": [[2.446, 5.921, 10.17], [2.227, 2.575, 14.002], [4.479, 0.54, 10.014], [3.048, 6.274, 8.664], [5.792, 6.103, 10.306], [3.704, 4.766, 6.198], [3.866, 1.414, 7.709], [3.086, 1.221, 10.407], [1.367, 8.907, 14.061], [5.513, 8.206, 5.584], [6.041, 2.919, 11.105], [8.765, 9.824, 6.517], [5.03, 0.634, 8.526], [2.208, 0.648, 5.76], [0.368, 7.761, 13.458], [6.465, 7.564, 12.387], [5.652, 7.347, 9.226], [7.842, 9.705, 11.549], [8.316, 1.744, 10.105], [8.962, 6.721, 6.708], [3.988, 6.672, 12.148], [8.94, 5.704, 7.987], [10.147, 10.12, 5.672], [2.572, 5.967, 11.803], [7.987, 1.631, 8.503], [7.657, 6.452, 5.737], [0.04, 3.918, 9.145], [5.44, 9.821, 7.634], [5.764, 9.775, 6.027], [8.961, 4.293, 8.784], [10.059, 8.417, 12.224], [6.402, 9.027, 11.645], [0.273, 1.468, 9.036], [3.611, 1.467, 6.109], [2.461, 5.691, 5.596], [5.57, 6.312, 11.916], [8.666, 0.412, 7.706], [9.062, 1.783, 13.434], [1.766, 6.825, 7.842], [0.717, 10.429, 9.242], [6.324, 6.992, 7.781], [8.149, 4.316, 10.19], [2.103, 2.909, 12.437], [6.371, 1.542, 8.576], [6.106, 6.777, 6.176], [9.721, 0.541, 12.608], [8.414, 3.063, 7.854], [5.112, 5.533, 5.773], [2.01, 0.022, 10.246], [1.471, 6.856, 6.233], [5.379, 9.942, 12.493], [10.041, 9.755, 10.103], [4.819, 0.511, 5.432], [2.808, 4.364, 12.217], [8.879, 8.308, 7.113], [10.212, 2.577, 14.249], [3.632, 4.993, 7.819], [3.628, 3.132, 5.786], [9.796, 7.325, 14.586], [0.782, 2.784, 11.49], [9.432, 9.76, 11.621], [6.072, 8.671, 10.063], [1.202, 9.896, 6.179], [1.726, 8.403, 5.699], [7.633, 2.959, 10.985], [1.096, 9.805, 7.783], [4.09, 7.516, 8.862], [7.354, 10.024, 5.7], [8.294, 2.825, 12.466], [2.493, 2.561, 9.64], [0.871, 2.744, 9.815], [10.402, 6.494, 5.966], [4.277, 9.198, 23.134], [9.534, 9.194, 23.146], [5.424, 0.446, 23.568], [3.293, 9.166, 19.428], [9.65, 3.896, 19.667], [0.498, 2.194, 21.749], [6.607, 7.188, 16.119], [5.749, 5.697, 21.749], [5.42, 3.948, 23.563], [2.022, 5.627, 17.999], [4.273, 5.695, 23.133], [8.28, 2.194, 21.563], [5.836, 0.357, 18.248], [1.615, 0.446, 22.031], [4.709, 9.131, 17.932], [0.684, 7.411, 18.089], [10.034, 2.252, 17.737], [8.636, 5.708, 19.472], [0.501, 9.195, 21.751], [8.275, 5.697, 21.562], [9.684, 0.346, 19.395], [7.135, 3.758, 19.864], [1.896, 3.939, 19.915], [1.61, 7.444, 22.027], [5.934, 3.952, 18.197], [3.367, 2.209, 19.472], [6.993, 9.351, 14.544], [2.984, 0.45, 23.507], [0.779, 0.58, 18.122], [0.177, 7.44, 23.561], [3.377, 5.699, 19.477], [5.42, 7.446, 23.565], [4.45, 7.392, 19.668], [7.154, 7.506, 19.887], [8.238, 0.446, 23.524], [5.947, 7.415, 18.16], [4.274, 2.195, 23.136], [1.886, 7.489, 19.812], [3.023, 5.692, 21.544], [4.804, 2.196, 18.007], [1.611, 3.944, 22.029], [3.029, 9.206, 21.546], [4.388, 0.401, 19.72], [5.755, 9.198, 21.754], [8.55, 2.154, 19.346], [1.838, 7.466, 16.21], [2.98, 3.947, 23.502], [9.532, 2.191, 23.146], [0.495, 5.692, 21.746], [1.219, 0.536, 15.993], [8.235, 7.446, 23.519], [6.865, 3.946, 22.045], [0.177, 3.942, 23.564], [4.677, 5.678, 17.676], [3.027, 2.193, 21.545], [9.778, 8.814, 17.391], [2.981, 7.448, 23.497], [7.169, 0.447, 19.855], [8.546, 9.136, 19.384], [3.991, 4.987, 14.672], [9.529, 5.692, 23.145], [9.72, 7.497, 19.642], [8.234, 3.945, 23.519], [8.284, 9.203, 21.563], [0.657, 3.946, 18.258], [0.181, 0.443, 23.566], [7.188, 5.65, 18.149], [6.869, 0.447, 22.048], [1.877, 0.458, 19.872], [5.754, 2.196, 21.755], [6.864, 7.447, 22.046], [10.033, 5.701, 17.903], [4.457, 4.01, 19.68], [1.914, 9.323, 17.857], [5.503, 1.805, 14.222], [2.019, 2.222, 17.978], [6.745, 2.037, 15.721], [8.105, 1.424, 14.697], [1.356, 6.582, 12.714], [3.856, 9.522, 15.085], [3.271, 1.836, 11.923], [1.194, 3.983, 16.16], [5.913, 0.499, 16.208], [2.18, 9.262, 15.637], [5.861, 5.635, 15.1], [8.36, 8.352, 15.778], [6.002, 5.109, 12.94], [7.231, 9.148, 17.859], [7.29, 2.108, 17.733], [6.375, 3.844, 16.048], [2.646, 5.558, 15.996], [5.037, 3.204, 12.838], [1.057, 2.345, 15.375], [5.484, 10.223, 14.371]]}, "structure_after_r2SCAN": {"cell_angstrom": [10.5, 10.5, 29.0], "elements": "O O O Si O Si O Si O O O Si Si O Si O Si O O Si O O O Si Si O O O Si Si O Si O Si O Si O Si O Si O O Si O Si O O O O Si O O O O O O O O O O Si O Si O Si O O O O O Si O Hf Hf O Hf O O O O O O Hf O Hf Hf O Hf O Hf O O O O O Hf Hf Hf O O Hf O Hf O O O O Hf Hf O O O Hf O O O Hf O O Hf O O O Hf O O O O O O Hf O Hf O O O Hf O O Hf O O Hf O O O O O Ti O O O O O O Ti In In O O O O In In Ti Ti", "tags": "1110100110100011111010010000001110010101011001001011010100111100100011102221121221221211112211121112121211212121221211222122212121112122121212211111111111111111111111", "positions_angstrom": [[2.524, 5.846, 10.169], [2.327, 2.388, 13.969], [4.482, 0.493, 9.996], [3.048, 6.274, 8.664], [5.797, 6.04, 10.24], [3.704, 4.766, 6.198], [3.866, 1.414, 7.709], [3.097, 1.184, 10.381], [1.746, 8.783, 13.825], [5.513, 8.206, 5.584], [6.114, 2.805, 11.277], [8.765, 9.824, 6.517], [5.03, 0.634, 8.526], [2.208, 0.648, 5.76], [0.636, 7.693, 13.38], [6.586, 7.491, 12.248], [5.655, 7.314, 9.211], [8.011, 9.584, 11.452], [8.316, 1.711, 10.096], [8.962, 6.721, 6.708], [4.125, 6.508, 12.194], [8.94, 5.704, 7.987], [10.147, 10.12, 5.672], [2.711, 5.84, 11.781], [7.987, 1.631, 8.503], [7.657, 6.452, 5.737], [0.04, 3.918, 9.145], [5.44, 9.821, 7.634], [5.764, 9.775, 6.027], [8.961, 4.293, 8.784], [10.215, 8.296, 12.2], [6.555, 8.954, 11.537], [0.246, 1.43, 9.11], [3.611, 1.467, 6.109], [2.461, 5.691, 5.596], [5.713, 6.208, 11.868], [8.666, 0.412, 7.706], [9.288, 1.627, 13.243], [1.766, 6.825, 7.842], [0.745, 10.399, 9.237], [6.324, 6.992, 7.781], [8.134, 4.281, 10.185], [2.167, 2.802, 12.445], [6.371, 1.542, 8.576], [6.106, 6.777, 6.176], [9.982, 0.452, 12.36], [8.414, 3.063, 7.854], [5.112, 5.533, 5.773], [2.027, -0.018, 10.238], [1.471, 6.856, 6.233], [5.56, 9.932, 12.335], [10.128, 9.55, 9.99], [4.819, 0.511, 5.432], [2.901, 4.262, 12.254], [8.879, 8.308, 7.113], [10.347, 2.299, 14.264], [3.632, 4.993, 7.819], [3.628, 3.132, 5.786], [10.162, 7.288, 14.602], [0.835, 2.788, 11.502], [9.594, 9.606, 11.519], [6.158, 8.637, 9.977], [1.202, 9.896, 6.179], [1.726, 8.403, 5.699], [7.683, 2.917, 11.02], [1.096, 9.805, 7.783], [4.09, 7.516, 8.862], [7.354, 10.024, 5.7], [8.537, 2.786, 12.408], [2.484, 2.522, 9.617], [0.869, 2.733, 9.828], [10.402, 6.494, 5.966], [5.158, 8.854, 22.886], [10.415, 8.849, 22.898], [6.305, 0.101, 23.32], [4.182, 8.844, 19.191], [10.49, 3.521, 19.375], [1.379, 1.849, 21.502], [7.069, 6.912, 15.908], [6.63, 5.353, 21.501], [6.301, 3.604, 23.316], [2.895, 5.27, 17.644], [5.154, 5.35, 22.886], [9.161, 1.849, 21.315], [6.669, 0.07, 18.033], [2.496, 0.101, 21.784], [5.668, 8.797, 17.798], [1.508, 7.142, 17.941], [10.848, 1.868, 17.317], [9.487, 5.392, 19.23], [1.382, 8.851, 21.503], [9.156, 5.353, 21.315], [10.532, 0.178, 19.329], [7.992, 3.452, 19.64], [2.766, 3.654, 19.667], [2.491, 7.1, 21.78], [6.77, 3.646, 18.0], [4.186, 1.891, 19.202], [7.263, 9.069, 14.159], [3.865, 0.106, 23.259], [1.55, 0.129, 17.948], [1.058, 7.095, 23.314], [4.203, 5.345, 19.191], [6.3, 7.101, 23.317], [5.288, 7.038, 19.47], [8.034, 7.21, 19.631], [9.119, 0.101, 23.277], [6.765, 7.046, 17.997], [5.155, 1.85, 22.888], [2.757, 7.148, 19.555], [3.904, 5.348, 21.297], [5.611, 1.892, 17.712], [2.492, 3.599, 21.781], [3.91, 8.862, 21.298], [5.24, 0.118, 19.475], [6.636, 8.854, 21.507], [9.348, 1.837, 19.098], [2.249, 7.162, 15.88], [3.861, 3.602, 23.254], [10.413, 1.847, 22.898], [1.376, 5.348, 21.498], [1.777, 0.205, 15.8], [9.116, 7.102, 23.272], [7.746, 3.602, 21.797], [1.058, 3.598, 23.316], [5.573, 5.348, 17.546], [3.908, 1.849, 21.298], [10.893, 8.87, 17.579], [3.862, 7.103, 23.249], [8.024, 0.076, 19.598], [9.465, 8.864, 19.16], [4.459, 4.45, 14.665], [10.41, 5.347, 22.897], [10.555, 7.174, 19.459], [9.115, 3.6, 23.271], [9.165, 8.859, 21.316], [1.5, 3.618, 18.039], [1.062, 0.098, 23.318], [8.084, 5.322, 17.871], [7.75, 0.102, 21.801], [2.741, 0.045, 19.627], [6.635, 1.851, 21.508], [7.745, 7.102, 21.798], [10.908, 5.426, 17.747], [5.303, 3.653, 19.457], [2.924, 8.999, 17.534], [5.692, 1.618, 14.228], [2.782, 1.89, 17.777], [7.087, 1.76, 15.5], [8.278, 1.022, 14.353], [1.501, 6.422, 12.702], [4.319, 9.198, 14.884], [3.327, 1.769, 11.879], [1.551, 3.733, 15.958], [6.503, 0.11, 16.015], [2.65, 9.002, 15.405], [6.286, 5.326, 15.019], [8.599, 8.257, 15.47], [6.25, 5.03, 12.851], [8.215, 8.795, 17.493], [8.063, 1.784, 17.496], [7.037, 3.593, 15.847], [2.847, 5.248, 15.5], [5.061, 3.148, 12.986], [1.168, 2.004, 15.415], [5.819, 10.054, 14.184]]}, "run_times": ["melt and quench of 2 cells with the learned potential PET-MAD, 64 runs (166 atoms): 2,006 to 6,057 s each on 4 vCPUs (AMD EPYC, Intel Xeon).", "r²SCAN relaxation, 127 runs (166 atoms): 87 to 971 s each on 16 vCPUs (AMD EPYC, Intel Xeon).", "HSE06 single point, 4 runs (166 atoms): 554 to 1,938 s each on 16 vCPUs (AMD EPYC, Intel Xeon)."]}